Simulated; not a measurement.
{"formula": "SmCu2Ge2", "space_group": "I4/mmm", "property": "electric field gradients and quadrupole couplings", "method": {"name": "r²SCAN", "program": "our DFT code", "known_error": "In our tests on 74 crystals, 83 quadrupole couplings of various elements lay typically 10% from the measured ones, and within 25% four times in five, though small ones can be far off."}, "notes": ["The gradients are for atoms at rest. Vzz is the tensor's principal value of largest size. A coupling is the size of eQVzz/h, for the isotope's tabulated quadrupole moment Q (Stone, IAEA, INDC(NDS)-0833, 2021).", "In our tests on five metals of lanthanides with 4f in the core, each relaxed in both codes, our DFT code's and VASP's gradients at atoms other than the lanthanide and Pt differed by up to a quarter, and small ones and their asymmetries by more.", "Any hyperfine field from the 4f moments of Sm is left out.", "The remaining notes are on the crystal's structure and ground state.", "Sm is calculated as trivalent, with its 4f electrons held in the core, so their moment and levels are left out. Its PAW file is pslibrary's, regenerated with an added f projector that was set by agreement with VASP."], "caution": "Some of these results are doubtful; see the notes after them.", "values": {"sites": {"Sm": {"Vzz_1e21_V_per_m2": null}, "Cu": {"Vzz_1e21_V_per_m2": -1.0, "asymmetry": 0.0, "Vzz_axis": "along c", "isotope": "63Cu", "quadrupole_coupling_size_MHz": 5.3, "highest_NQR_line_MHz": 2.65}, "Ge": {"Vzz_1e21_V_per_m2": 6.35, "asymmetry": 0.0, "isotope": "73Ge", "quadrupole_coupling_size_MHz": 30.1, "highest_NQR_line_MHz": 5.01}}}, "structure": {"cell": {"a": 4.091, "c": 10.205}, "sites": [["Sm", "2a", 0, 0, 0], ["Cu", "4d", 0, 0.5, 0.25], ["Ge", "4e", 0, 0, 0.3782]], "relaxed_in": "r²SCAN", "starting_structure": "a calculated one from the Materials Project"}, "ground_state": {"method": "r²SCAN", "program": "our DFT code", "energy_above_hull_meV_per_atom": 0, "magnetic_order_without_4f_moments": "none"}, "notes_on_the_results": {"notes": ["In 10²¹ V/m², Vzz comes out as +2.44 (asymmetry 0.00) at Sm. That isn't given as a value, since the 4f electrons are frozen as a round shell, which leaves out their own gradient.", "At Cu, a coarser mesh of k-points changes the gradient by 5%.", "By Löwdin's projections, Cu's d orbitals hold 9.71 electrons, and dxy + dx²−y² − (dxz + dyz)/2 − dz² is +0.02, with z along the axis of Vzz. These counts move charge from anions to cations, so they compare only between sites with like neighbours, and to about 0.03 electron. A positive imbalance makes Vzz more positive, but uneven p orbitals, which aren't counted, often outweigh it.", "At Ge, a coarser mesh of k-points may change the gradient by up to a quarter, or by 0.04 × 10²¹ V/m² where it is small.", "The remaining notes are on the crystal's structure and ground state.", "Learned potentials relaxed some other structures of this formula and put them higher, and DFT didn't calculate them, so one may still be lower."]}, "run_times": {"this_property": ["Our DFT code, r²SCAN single point with electric field gradients, 2 runs (5 atoms): 13 s (2,304 k-points) and 36 s (4,608 k-points) on 4 vCPUs (AMD EPYC).", "Our DFT code, r²SCAN single point (5 atoms, 1,125 k-points): 17 s on 4 vCPUs (AMD EPYC).", "Together these used 4.4 vCPU-minutes."]}}